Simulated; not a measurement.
{"formula": "WFe2Pt", "space_group": "P4/mmm", "property": "magnetic ordering temperature, exchange couplings and magnons", "method": {"name": "r²SCAN linear response, with a classical Monte Carlo", "program": "The DFT code and UppASD 6.0.2"}, "notes": ["The spins are turned slightly, with all the electrons free to relax, and the energy is mapped on E = −Σ J e·e over pairs of unit vectors, so a positive J favours parallel spins.", "The model leaves out anisotropy, which can hold a collinear order against a small gain.", "The Curie–Weiss temperature is much rougher than an ordering temperature, and can have the wrong sign where couplings compete.", "A coupling's neighbours are the number of such pairs that an atom of its first site has, on average.", "The values leave out spin–orbit coupling.", "The remaining notes are on the crystal's structure and ground state.", "r²SCAN puts the magnetic metals Cr, Fe and Co too low in energy beside many of their compounds, so one that has been made can seem unstable, most of all where that element is among its competing phases.", "r²SCAN can give a metal moments that are too large, or that the real one lacks, and can choose the wrong order."], "caution": "Some of these results are doubtful; see the notes after them.", "structure": {"cell": {"a": 3.927, "c": 3.487}, "sites": [["W", "1a", 0, 0, 0], ["Fe", "2e", 0, 0.5, 0.5], ["Pt", "1c", 0.5, 0.5, 0]], "relaxed_in": "r²SCAN", "starting_structure": "a calculated one from the Alexandria database"}, "values": {"neel_temperature_K": null, "mean_field_temperature_K": null, "curie_weiss_temperature_K": -1160, "model_keeps_the_order": false, "magnon_bandwidth_meV": null, "mean_spins_with_what_they_induce_μB": {"Fe": 1.91}, "chief_couplings": [{"pair": "Fe–Fe", "distance_Å": 2.78, "neighbours": 4, "spins": "opposed", "J_meV": -16.8}, {"pair": "Fe–Fe", "distance_Å": 3.49, "neighbours": 2, "spins": "opposed", "J_meV": 10.8}, {"pair": "Fe–Fe", "distance_Å": 3.93, "neighbours": 2, "spins": "parallel", "J_meV": 7.7}, {"pair": "Fe–Fe", "distance_Å": 3.93, "neighbours": 2, "spins": "parallel", "J_meV": -3.1}, {"pair": "Fe–Fe", "distance_Å": 4.46, "neighbours": 8, "spins": "parallel", "J_meV": -3.5}, {"pair": "Fe–Fe", "distance_Å": 5.25, "neighbours": 4, "spins": "opposed", "J_meV": -25.6}, {"pair": "Fe–Fe", "distance_Å": 5.25, "neighbours": 4, "spins": "opposed", "J_meV": -6.0}, {"pair": "Fe–Fe", "distance_Å": 5.55, "neighbours": 4, "spins": "parallel", "J_meV": -9.0}, {"pair": "Fe–Fe", "distance_Å": 6.97, "neighbours": 2, "spins": "parallel", "J_meV": -5.3}]}, "ground_state": {"method": "r²SCAN", "program": "dft", "energy_above_hull_meV_per_atom": 195, "magnetic_order": "antiferromagnetic"}, "notes_on_the_results": {"notes": ["In this calculation it is a metal.", "All of one atom's couplings add up to: Fe +109 meV. In such a sum each counts as positive where it favours this order. The model fades them out between 12 and 24 Å, and each sum is of the faded ones, though the chief couplings are given whole. In the model, parallel spins lie 204 meV per spin above this order, with the structure held.", "Cooled in UppASD, the model ends in a spiral or canted state, 4.9 meV per spin below this order. That gain is 8.3% of the cooled state's energy. In that state the Fe–Fe pairs at 5.25 Å that are opposed in this order have a mean cosine of −0.01, and the Fe–Fe pairs at 5.55 Å that are parallel in this order have a mean cosine of −0.97.", "In a classical Monte Carlo (UppASD) the cooled state orders at 291 K, against 463 K in mean field. Since that state isn't the collinear order that was calculated, neither of its temperatures is given as a value. Couplings from small turns may not hold so far from the calculated order, so they suggest only that turning some spins would lower it.", "The response is on a k-mesh of 1,183 points, with a smearing of 0.1 eV.", "A metal's distant couplings converge slowly. In our test on 142 metals of up to 16 atoms, by the force theorem, a k-mesh 1.5 times as fine, with the couplings faded out by 36 Å, changed the mean-field temperature by a median 1%. It changed those stiffnesses and magnon speeds that we would give as values by a median 3%, and one in ten by over 14%, and it reversed the order's stability against small turns in 9 of the metals."]}, "run_times": {"this_property": ["r²SCAN single point (8 atoms, 128 k-points, spin-polarised, light settings): 11 s on 4 vCPUs (Intel Xeon).", "r²SCAN single point with exchange couplings (8 atoms, 1,183 k-points, spin-polarised): 6.6 min on 16 vCPUs (Intel Xeon).", "UppASD, classical Heisenberg Monte Carlo temperature scan with the model's ground state (4 spins and 4,296 couplings per cell, supercells of some thousands of spins): 8.0 min on 4 vCPUs (AMD EPYC).", "Together these used 2.3 vCPU-hours."]}}